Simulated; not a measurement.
{"formula": "Ba4IrAuBr2", "space_group": "P2/m", "property": "optical response and colour of a metal", "method": {"name": "r²SCAN+rVV10", "program": "dft", "known_error": "In our tests on 21 metals, its reflectance near 633 nm missed the measured one by 4 percentage points in the median, but by 19 to 28 in copper, TiN and AuAl₂, and in an earlier test by 38 in VN."}, "notes": ["The spectrum is that of independent particles, without local fields or spin–orbit coupling. The free electrons' damping isn't calculated, but taken as 0.1 eV. The transitions between bands are smeared by 0.1 eV, and their lifetimes, which would smooth peaks and dips, are left out.", "A reflectance is a flat surface's at normal incidence, and the colour is that of its mirror reflection in daylight. They and ε are means over polarisations. The film is free-standing and has that mean ε, and the sunlight is AM1.5G. The sphere is far smaller than the wavelength, and a value for a range is a mean over photon energy.", "The lowest plasmon is taken as the first energy at which ε₁ rises through zero with an ε₂ under 2, or under 5 if that zero is sharp."], "structure": {"cell": {"a": 7.807, "b": 4.498, "c": 8.532, "beta": 107.2}, "sites": [["Ba", "2m", 0.241, 0, 0.7805], ["Ba", "2n", 0.2239, 0.5, 0.2128], ["Ir", "1a", 0, 0, 0], ["Au", "1e", 0.5, 0.5, 0], ["Br", "1f", 0, 0.5, 0.5], ["Br", "1g", 0.5, 0, 0.5]], "relaxed_in": "r²SCAN+rVV10", "starting_structure": "a calculated one from the Alexandria database"}, "values": {"unscreened_plasma_energy_of_free_electrons_eV": 2.65, "least_unscreened_plasma_energy_over_polarisations_eV": 1.38, "polarisation_of_plasmon_and_onset": "in the direction in which the crystal conducts best", "lowest_plasmon_eV": null, "interband_onset_eV": null, "reflectance_percent": {"450 nm": 27, "550 nm": 22, "633 nm": 22, "650 nm": 21}, "permittivity_at_633_nm": {"ε1": 5.6, "ε2": 3.8}, "interband_ε2": {"0.5 eV": 2.9, "0.75 eV": 4.0, "1 eV": 4.7, "1.25 eV": 3.6, "1.5 eV": 2.9, "2 eV": 4.0, "3 eV": 6.2, "5 eV": 4.4}, "colour_CIELAB": {"L*": 55, "a*": 5, "b*": -6, "C*": 8}, "sunlight_absorbed_by_an_opaque_piece_percent": 72, "daylight_through_a_10_nm_film_percent": 64, "width_of_hyperbolic_range_eV": 0.41, "absorption_of_a_small_sphere_in_water_um2_per_um3": {"400 to 700 nm": 13, "700 to 1350 nm": 12}, "mean_interband_ε2_from_800_to_2500_nm": 3.9}, "ground_state": {"method": "r²SCAN+rVV10", "program": "dft", "energy_above_hull_meV_per_atom": 28, "magnetic_order": "none"}, "notes_on_the_results": {"notes": ["The free electrons' plasma energy is 2.65 eV (3.2 along b, 3.0 along a and 1.4 perpendicular to the ab plane). The plasmon is given for light polarised in the direction in which the crystal conducts best. That polarisation's ε₁ first rises through zero at 1.30 eV, but with an ε₂ of 2.7 that is too damped to count as a plasmon. With such a loss a zero counts only if its width is under a fifth of its energy, and this one's width is 0.37 eV. That polarisation has no plasmon up to 19 eV.", "Up to 8 eV, the mean ε₂ of the transitions between bands has local peaks of 4.8 at 1.0 eV, 6.2 at 3.0 eV, 5.6 at 4.1 eV and 4.6 at 5.6 eV. For light polarised in the direction in which the crystal conducts best, the ε₂ of the transitions between bands is already over 1 at 0.3 eV, the lowest energy that is looked at, so no onset is given.", "At 633 nm, depending on the polarisation, the reflectance runs from 21 to 25%, a contrast of 4 points.", "Between 0.5 and 5 eV, a small sphere of it in water absorbs with its most prominent peak at 4.62 eV, where its cross-section for each volume is 49 μm² per μm³ and ε is 0.13 + 4.6i for the polarisation that absorbs most. The sphere's plasmon needs ε₁ near −3.5 and a small ε₂.", "From 0.57 eV to 0.98 eV the crystal is hyperbolic: ε₁ is negative for one polarisation and positive for another, and in both larger in size than ε₂. The loss matters least at 0.63 eV, where ε is −13 + 7.0i at 4° from a and 4.1 + 2.2i nearly perpendicular to the ab plane. Its lower end is set by the positive ε₁, and just beyond it ε is 2.1 + 2.1i nearly perpendicular to the ab plane. Its upper end is set by the negative ε₁, and just beyond it ε is −4.3 + 4.3i along b."]}, "run_times": {"this_property": ["r²SCAN+rVV10 single point with independent-particle optics (8 atoms, 210 k-points, 105-point k-mesh for the optics, 147 bands, k·p interpolation between the k-points): 54 s on 16 vCPUs (Intel Xeon)."]}}